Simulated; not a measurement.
{"series": "on TiN(111), with a full layer of NH in the places of the next N: first TiCl₄ binds at N–H and loses Cl as HCl; and in this step the radical R replaces the grafted group's Cl, which leaves as a radical", "what_changes": "the radical R", "about": "These values are gathered from the members' own records, and the series may have further members that aren't given here. A pair of members is compared in the methods that have both. The methods disagree on it if two put it in opposite orders, each by more than any stated margin, and it's otherwise too close to tell if one is within that margin. Signs are counted likewise. A percentage is null where the mean size is within the margin. Agreement between methods doesn't show that they're right.", "quantities": [{"quantity": "the reaction energy, in eV", "methods_and_checks": ["Plane-wave PAW DFT on slabs in the DFT code, with no zero-point terms. A learned potential proposed the structures, r²SCAN+rVV10 converged them, and any other method is a single point on those. This sort of step hasn't been checked against measurements. Where 17 of our saddles' energies from the gas were set against experiments, mostly for small molecules on silicon and metals, r²SCAN+rVV10 was off by 0.38 eV on average (70% of their mean size), and too low in 16. On the same structures the error was 0.30 eV (55%) in rev-vdW-DF2, 0.28 eV (51%) in RPBE. RPBE has no dispersion term, so can put a state that dispersion binds, as it does a large adsorbed molecule, far too high. The methods' agreement is therefore also counted without it."], "members": [{"member": "NH", "r²SCAN+rVV10": -0.18, "rev-vdW-DF2": -0.39, "RPBE": -0.62}, {"member": "NH₂", "r²SCAN+rVV10": 0.76, "rev-vdW-DF2": 0.61, "RPBE": 0.64}], "agreement": {"margin": 0.03, "all methods but RPBE": {"on_each_member's_sign": {"agree": 2, "disagree": 0}, "on_each_pair's_order": {"agree": 1, "disagree": 0}}, "all methods": {"on_each_member's_sign": {"agree": 2, "disagree": 0}, "on_each_pair's_order": {"agree": 1, "disagree": 0}}, "rev-vdW-DF2 against r²SCAN+rVV10": {"on_each_member's_sign": {"agree": 2, "disagree": 0}, "on_each_pair's_order": {"agree": 1, "disagree": 0}, "mean_difference": -0.18, "mean_absolute_difference_as_percent_of_the_mean_size": 38.3, "mean_absolute_difference_in_changes_between_members_as_percent_of_their_mean_size": 6.4}, "RPBE against r²SCAN+rVV10": {"on_each_member's_sign": {"agree": 2, "disagree": 0}, "on_each_pair's_order": {"agree": 1, "disagree": 0}, "mean_difference": -0.28, "mean_absolute_difference_as_percent_of_the_mean_size": 59.6, "mean_absolute_difference_in_changes_between_members_as_percent_of_their_mean_size": 34.0}}}]}